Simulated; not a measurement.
{"formula": "ScTiRu2", "space_group": "Fm-3m", "property": "optical response and colour of a metal", "method": {"name": "r²SCAN", "program": "dft", "known_error": "In our tests on 21 metals, its reflectance near 633 nm missed the measured one by 4 percentage points in the median, but by 19 to 28 in copper, TiN and AuAl₂, and in an earlier test by 38 in VN."}, "notes": ["The spectrum is that of independent particles, without local fields or spin–orbit coupling. The free electrons' damping isn't calculated, but taken as 0.1 eV. The transitions between bands are smeared by 0.1 eV, and their lifetimes, which would smooth peaks and dips, are left out.", "A reflectance is a flat surface's at normal incidence, and the colour is that of its mirror reflection in daylight. They and ε are means over polarisations. The film is free-standing and has that mean ε, and the sunlight is AM1.5G. The sphere is far smaller than the wavelength, and a value for a range is a mean over photon energy.", "The lowest plasmon is taken as the first energy at which ε₁ rises through zero with an ε₂ under 2, or under 5 if that zero is sharp. The strongest peak of energy loss can lie far higher. Over 8 eV ε₁ often grazes zero, so the plasmon can be many eV wide, and another zero could have counted. Its energy hasn't been tested against measurement."], "values": {"unscreened_plasma_energy_of_free_electrons_eV": 6.22, "lowest_plasmon_eV": 11.22, "interband_onset_eV": null, "reflectance_percent": {"450 nm": 52, "550 nm": 52, "633 nm": 55, "650 nm": 55}, "permittivity_at_633_nm": {"ε1": 8.9, "ε2": 27}, "interband_ε2": {"0.5 eV": 13, "0.75 eV": 16, "1 eV": 5.2, "1.25 eV": 3.7, "1.5 eV": 14, "2 eV": 26, "3 eV": 28, "5 eV": 15}, "colour_CIELAB": {"L*": 78, "a*": 2, "b*": 0, "C*": 2}, "sunlight_absorbed_by_an_opaque_piece_percent": 43, "daylight_through_a_10_nm_film_percent": 18, "absorption_of_a_small_sphere_in_water_um2_per_um3": {"400 to 700 nm": 8.6, "700 to 1350 nm": 6.2}, "mean_interband_ε2_from_800_to_2500_nm": 9.5}, "structure": {"cell": {"a": 6.248}, "sites": [["Sc", "4a", 0, 0, 0], ["Ti", "4b", 0.5, 0.5, 0.5], ["Ru", "8c", 0.25, 0.25, 0.25]], "relaxed_in": "r²SCAN", "starting_structure": "a calculated one from the Materials Project"}, "ground_state": {"method": "r²SCAN", "program": "dft", "energy_above_hull_meV_per_atom": 23, "magnetic_order": "none"}, "notes_on_the_results": {"notes": ["The mean ε₁ first rises through zero at 1.20 eV, but with an ε₂ of 5.8 that is too damped to count as a plasmon. The lowest zero that is sharp, or has little loss, is the plasmon at 11.22 eV.", "Up to 8 eV, the mean ε₂ of the transitions between bands has local peaks of 27 at 1.8 eV and 29 at 3.1 eV. It is already over 1 at 0.3 eV, the lowest energy that is looked at, so no onset is given. A clear window, in which it stays under 1 just above the plasmon, is looked for only where the plasmon lies under 5 eV.", "Between 0.5 and 5 eV, a small sphere of it in water absorbs with its most prominent peak at 1.16 eV, where its cross-section for each volume is 20 μm² per μm³ and ε is −3.2 + 6.1i. By 5 eV that cross-section has risen further, to 35. The sphere's plasmon needs ε₁ near −3.5 and a small ε₂.", "The remaining notes are on the crystal's structure and ground state.", "The crystal lies 23 meV per atom above another structure of this formula, one from OQMD in space group P4/mmm."]}, "run_times": {"this_property": ["r²SCAN single point with independent-particle optics (4 atoms, 1,024 k-points, 40 empty bands, k·p interpolation between the k-points): 2.3 min on 4 vCPUs (Intel Xeon)."]}}